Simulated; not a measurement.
{"formula": "Ti3NbRh4", "space_group": "Pmma", "property": "Bader charges", "method": {"name": "r²SCAN, with Bader's analysis of the density", "program": "our DFT code", "known_error": "In our tests on over 100 crystals, our DFT code's and VASP's mean charges of an element differed by 0.01 e in the median, and by about 0.3 e at most, in perchlorates, where our DFT code's match a calculation with all the electrons."}, "notes": ["A Bader charge is not an oxidation state: in a salt it's usually smaller, and in an alloy it also counts how the atoms share the space.", "Our own script averages the atoms' charges, and gives any maximum of the density on a bond between two like atoms of a non-metal or metalloid to those atoms.", "Electrons between the atoms, as in an electride, count as an atom's unless the density has a maximum there."], "values": {"mean_charges_e": {"Ti": 1.42, "Nb": 1.12, "Rh": -1.35}, "mean_basin_volumes_Å3": {"Ti": 9.8, "Nb": 13.7, "Rh": 19.4}}, "structure": {"cell": {"a": 8.884, "b": 5.788, "c": 4.686}, "sites": [["Ti", "2a", 0, 0, 0], ["Ti", "2e", 0.25, 0, 0.4275], ["Ti", "2f", 0.25, 0.5, 0.4341], ["Nb", "2b", 0, 0.5, 0], ["Rh", "4h", 0, 0.248, 0.5], ["Rh", "4k", 0.25, 0.2464, 0.9045]], "relaxed_in": "r²SCAN", "starting_structure": "a calculated one from the Alexandria database"}, "ground_state": {"method": "r²SCAN", "program": "our DFT code", "energy_above_hull_meV_per_atom": 78, "magnetic_order": "none"}, "run_times": {"this_property": ["Our DFT code, r²SCAN single point with Bader charges (16 atoms, 378 k-points): 21 s on 16 vCPUs (Intel Xeon)."]}}